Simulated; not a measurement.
{"material": "Nb₃Sn on c-BN(001)", "family": "contacts to nitride semiconductors", "design": {"semiconductor": "c-BN", "face": "(001)", "contact": "Nb3Sn"}, "name": "Nb₃Sn on c-BN(001)", "semiconductor": "c-BN", "semiconductor_face": "(001)", "contact": "Nb3Sn", "contact_structure": "relaxed from COD 1523423", "contact_space_group": "Pm-3n", "spin": "none, so any magnetic order is left out", "terminating_element": null, "segregated_element": null, "method": "Periodic cells of alternating semiconductor and contact, each with two interfaces and its own orientation of the contact, which takes the strain. The learned potential PET-MAD chose each cell's endings and arrangement. Our DFT code then relaxed all but the semiconductor's middle in r²SCAN (PAW, 480 eV). A barrier joins r²SCAN's Fermi level to the bulk's HSE06 band edges through the electrostatic potential in that middle, with spin–orbit coupling in the valence edge. It and the interface energy are means of the cell's two interfaces. The interface energy is against the bulk semiconductor and the strained contact, whose strain energy is the learned potential's, at the chemical potentials given, which are in the middle of any range that is left free, and against the pure element for any added atoms. That with no reservoir has each cell at the potentials that favour it least, of those that the two crystals allow. A relaxation has settled once its forces are under 0.12 eV/Å and the next step promises under 0.03 eV, or once they are under 0.35 eV/Å and two steps have gained under 0.03 eV.", "check_against_measurements": {"summary": "This method failed its comparison with measurements on such contacts. Against published electron barriers of 13 contacts on GaN and AlN, it was 1.16 eV off (root mean square), though studies of n-type and p-type layers differ by more than that among themselves. Within one study, the difference between two contacts was 1.00 eV off, which is worse than the 0.42 eV of predicting none. AlGaN₂, BN, most compounds and interface energies are unchecked. That comparison came before the search was made to favour stoichiometric faces, and a rerun of most of its cases was still worse than predicting none. The calculated gaps of GaN and AlN are 3.15 and 5.61 eV, against a measured 3.43 (Liu et al., MRS Proceedings) and 6.02 (Physical Review B 82, 075208, 2010). So these values are this method's, and aren't known to be a real contact's.", "properties": {}}, "notes": ["every interface is clean and at 0 K; the search lets the outer 3 to 4 Å of each crystal mix, which for a reactive metal can take up most or all of the contact, as that may be only 11 Å thick", "the search is short and can miss the lowest arrangement, and the barriers have no image lowering or band bending", "the k-mesh is shifted to leave out the zone's centre, so states at a band's very edge aren't sampled; a negative barrier means that the Fermi level lies in the band, and its size is rough", "VASP supplied the band edges' small steps from the k-mesh to the true extrema, and the spin–orbit shift", "in choosing the cells, any more or less N than a stoichiometric face has was priced at whichever end of the semiconductor's range of chemical potentials favours it least"], "electron_barrier_eV": 3.52, "hole_barrier_eV": 2.27, "hse06_band_gap_eV": 5.78, "interface_energy_J_per_m2": 3.38, "interface_energy_with_no_reservoir_J_per_m2": 3.57, "values_are": "means over the cells", "cells_without_a_result": 0, "barrier_standard_error_eV": 0.3, "barrier_standard_error_is": "from the difference between a cell's two interfaces", "chemical_potentials_against_the_elements_eV": {"B": -1.32, "N": -1.32, "Nb": -0.17, "Sn": -0.51}, "cells": [{"contact_face": "(110)", "contact_strains_percent": [2.2, -3.7], "area_angstrom2": 39.2, "formula": "B57N58Nb20Sn6", "electron_barrier_eV": 3.42, "hole_barrier_eV": 2.36, "interface_energy_J_per_m2": 3.28, "rough_electron_barriers_at_the_semiconductors_upper_and_lower_faces_from_the_field_in_its_middle_eV": [3.37, 3.47], "k_mesh": [6, 4, 1], "largest_force_eV_per_angstrom": 0.282, "relaxation_settled": true, "thickest_mixed_layer_angstrom": 0.0, "contact_atoms": 26, "contact_atoms_over_3.6_angstrom_from_the_semiconductors": 14, "structure_from_the_learned_potential": {"lattice_angstrom": [[5.11, 0.0, 0.0], [0.0, 7.665, 0.0], [2.028, 3.13, 29.884]], "species": ["Nb", "Nb", "Sn", "Sn", "Nb", "Nb", "Nb", "Nb", "B", "B", "N", "N", "N", "N", "N", "N", "B", "B", "B", "B", "B", "B", "N", "N", "N", "N", "N", "N", "B", "B", "B", "B", "B", "B", "N", "N", "N", "N", "N", "N", "B", "B", "B", "B", "B", "B", "N", "N", "N", "N", "N", "N", "B", "B", "B", "B", "B", "B", "N", "N", "N", "N", "N", "N", "B", "B", "B", "B", "B", "B", "N", "N", "N", "N", "N", "N", "B", "B", "B", "B", "B", "B", "N", "N", "N", "N", "N", "N", "B", "B", "B", "B", "B", "B", "N", "N", "N", "N", "N", "N", "B", "B", "B", "B", "B", "B", "N", "N", "N", "N", "N", "N", "B", "B", "B", "B", "B", "B", "N", "N", "N", "B", "N", "Nb", "Nb", "Nb", "Nb", "Sn", "Sn", "Nb", "Nb", "Nb", "Nb", "Nb", "Nb", "Sn", "Sn", "Nb", "Nb", "Nb", "Nb"], "cartesian_positions_angstrom": [[1.32, 2.926, -12.106], [3.868, 4.748, -12.103], [3.88, 1.853, -11.291], [1.317, 5.821, -11.29], [3.872, 6.707, -9.905], [1.326, 0.96, -9.906], [2.564, 3.839, -9.488], [0.008, 3.831, -9.489], [3.753, 1.192, -8.893], [1.224, 6.48, -8.894], [1.279, 2.515, -8.196], [3.844, 5.153, -8.194], [3.819, 2.496, -8.157], [1.273, 5.175, -8.16], [3.841, 0.045, -8.001], [1.279, 7.629, -8.002], [2.524, 2.546, -7.236], [0.017, 2.541, -7.245], [2.58, 5.133, -7.242], [5.092, 5.128, -7.237], [2.557, 7.661, -7.154], [0.004, 7.668, -7.151], [2.552, 3.832, -6.338], [5.112, 3.84, -6.339], [2.549, 1.299, -6.292], [2.565, 6.373, -6.281], [5.103, 6.368, -6.286], [0.004, 1.298, -6.294], [1.279, 3.839, -5.42], [3.832, 3.826, -5.419], [3.833, 1.296, -5.399], [1.279, 6.382, -5.394], [1.276, 1.299, -5.398], [3.836, 6.368, -5.383], [3.834, 2.56, -4.505], [3.83, 5.092, -4.503], [1.279, 5.106, -4.514], [1.277, 2.57, -4.51], [3.834, 0.003, -4.516], [1.276, 7.676, -4.514], [2.556, -0.0, -3.615], [2.554, 2.567, -3.611], [2.554, 5.099, -3.608], [5.11, 0.0, -3.612], [5.113, 2.564, -3.61], [5.112, 5.102, -3.613], [2.555, 1.278, -2.71], [2.555, 3.832, -2.71], [2.555, 6.387, -2.71], [5.11, 1.278, -2.71], [5.11, 3.832, -2.71], [5.11, 6.387, -2.71], [3.832, 6.387, -1.807], [3.832, 1.278, -1.807], [3.832, 3.832, -1.807], [1.278, 6.387, -1.807], [1.278, 1.278, -1.807], [1.278, 3.832, -1.807], [3.832, 7.665, -0.903], [3.832, 2.555, -0.903], [3.832, 5.11, -0.903], [1.278, 7.665, -0.903], [1.278, 2.555, -0.903], [1.278, 5.11, -0.903], [0.0, 5.11, 0.0], [0.0, 0.0, 0.0], [0.0, 2.555, 0.0], [2.555, 5.11, 0.0], [2.555, 0.0, 0.0], [2.555, 2.555, 0.0], [0.0, 6.387, 0.903], [0.0, 1.278, 0.903], [0.0, 3.832, 0.903], [2.555, 6.387, 0.903], [2.555, 1.278, 0.903], [2.555, 3.832, 0.903], [1.278, 3.832, 1.807], [1.278, 6.387, 1.807], [1.278, 1.278, 1.807], [3.832, 3.832, 1.807], [3.832, 6.387, 1.807], [3.832, 1.278, 1.807], [1.278, 5.11, 2.71], [1.278, 7.665, 2.71], [1.278, 2.555, 2.71], [3.832, 5.11, 2.71], [3.832, 7.665, 2.71], [3.832, 2.555, 2.71], [2.554, 2.556, 3.615], [2.55, 5.119, 3.616], [2.554, -0.002, 3.612], [0.004, 2.554, 3.608], [0.006, 5.109, 3.612], [-0.0, -0.006, 3.623], [0.019, 3.839, 4.499], [2.556, 1.269, 4.511], [5.108, 1.272, 4.518], [2.565, 3.845, 4.512], [2.54, 6.393, 4.522], [5.105, 6.375, 4.53], [3.868, 3.843, 5.382], [3.827, 1.285, 5.393], [1.277, 1.275, 5.396], [1.283, 3.836, 5.404], [3.811, 6.361, 5.417], [1.273, 6.371, 5.424], [3.873, 2.584, 6.253], [1.302, 2.524, 6.292], [3.77, 7.655, 6.315], [1.211, 0.006, 6.353], [1.314, 5.124, 6.351], [3.856, 5.088, 6.355], [2.483, 0.019, 7.116], [2.618, 2.726, 7.135], [0.033, 2.586, 7.194], [2.597, 4.767, 7.211], [4.991, 7.652, 7.302], [0.061, 5.149, 7.339], [0.232, 3.83, 8.048], [4.798, 1.337, 8.127], [4.988, 6.449, 8.204], [3.227, 1.492, 8.451], [2.508, 0.135, 8.547], [2.202, 3.54, 9.227], [4.682, 2.959, 9.716], [3.403, 6.147, 9.72], [0.765, 0.093, 9.837], [0.788, 5.16, 11.193], [3.281, 1.102, 11.263], [3.331, 4.125, 12.071], [0.801, 2.178, 12.105], [2.066, 6.952, 13.068], [4.632, 6.956, 13.063], [3.357, 2.227, 13.984], [0.787, 4.058, 13.961], [0.793, 1.22, 14.933], [3.349, 5.041, 14.935], [3.344, 0.213, 15.858], [0.794, 6.05, 15.86], [2.073, 3.128, 16.811], [4.628, 3.136, 16.819]]}, "structure_relaxed_in_r2scan": {"lattice_angstrom": [[5.11, 0.0, 0.0], [0.0, 7.665, 0.0], [1.98, 3.092, 29.848]], "species": ["Nb", "Nb", "Sn", "Sn", "Nb", "Nb", "Nb", "Nb", "B", "B", "N", "N", "N", "N", "N", "N", "B", "B", "B", "B", "B", "B", "N", "N", "N", "N", "N", "N", "B", "B", "B", "B", "B", "B", "N", "N", "N", "N", "N", "N", "B", "B", "B", "B", "B", "B", "N", "N", "N", "N", "N", "N", "B", "B", "B", "B", "B", "B", "N", "N", "N", "N", "N", "N", "B", "B", "B", "B", "B", "B", "N", "N", "N", "N", "N", "N", "B", "B", "B", "B", "B", "B", "N", "N", "N", "N", "N", "N", "B", "B", "B", "B", "B", "B", "N", "N", "N", "N", "N", "N", "B", "B", "B", "B", "B", "B", "N", "N", "N", "N", "N", "N", "B", "B", "B", "B", "B", "B", "N", "N", "N", "B", "N", "Nb", "Nb", "Nb", "Nb", "Sn", "Sn", "Nb", "Nb", "Nb", "Nb", "Nb", "Nb", "Sn", "Sn", "Nb", "Nb", "Nb", "Nb"], "cartesian_positions_angstrom": [[1.289, 2.942, -12.09], [3.831, 4.718, -12.082], [3.843, 1.81, -11.288], [1.28, 5.855, -11.288], [3.841, 6.67, -9.938], [1.286, 0.997, -9.938], [2.558, 3.835, -9.472], [0.004, 3.834, -9.468], [3.823, 1.237, -8.925], [1.269, 6.432, -8.925], [1.28, 2.526, -8.216], [3.835, 5.142, -8.219], [3.834, 2.509, -8.137], [1.278, 5.159, -8.139], [3.832, 0.048, -8.053], [1.28, 7.62, -8.052], [2.537, 2.548, -7.239], [0.021, 2.546, -7.24], [2.576, 5.124, -7.246], [5.092, 5.127, -7.242], [2.556, 7.664, -7.2], [0.001, 7.666, -7.203], [2.557, 3.84, -6.337], [5.115, 3.838, -6.339], [2.544, 1.289, -6.312], [2.566, 6.374, -6.311], [5.102, 6.38, -6.305], [0.015, 1.288, -6.309], [1.28, 3.833, -5.426], [3.837, 3.83, -5.429], [3.834, 1.288, -5.419], [1.282, 6.377, -5.414], [1.281, 1.281, -5.407], [3.831, 6.388, -5.412], [3.833, 2.562, -4.517], [3.835, 5.106, -4.519], [1.279, 5.1, -4.514], [1.278, 2.561, -4.511], [3.836, 0.006, -4.512], [1.278, 7.661, -4.51], [2.558, -0.0, -3.612], [2.556, 2.557, -3.612], [2.56, 5.108, -3.613], [5.111, 0.0, -3.61], [5.11, 2.557, -3.612], [5.11, 5.107, -3.612], [2.555, 1.278, -2.71], [2.555, 3.832, -2.71], [2.555, 6.387, -2.71], [5.11, 1.278, -2.71], [5.11, 3.832, -2.71], [5.11, 6.387, -2.71], [3.832, 6.387, -1.807], [3.832, 1.278, -1.807], [3.832, 3.832, -1.807], [1.278, 6.387, -1.807], [1.278, 1.278, -1.807], [1.278, 3.832, -1.807], [3.832, 7.665, -0.903], [3.832, 2.555, -0.903], [3.832, 5.11, -0.903], [1.278, 7.665, -0.903], [1.278, 2.555, -0.903], [1.278, 5.11, -0.903], [0.0, 5.11, 0.0], [0.0, 0.0, 0.0], [0.0, 2.555, 0.0], [2.555, 5.11, 0.0], [2.555, 0.0, 0.0], [2.555, 2.555, 0.0], [0.0, 6.387, 0.903], [0.0, 1.278, 0.903], [0.0, 3.832, 0.903], [2.555, 6.387, 0.903], [2.555, 1.278, 0.903], [2.555, 3.832, 0.903], [1.278, 3.832, 1.807], [1.278, 6.387, 1.807], [1.278, 1.278, 1.807], [3.832, 3.832, 1.807], [3.832, 6.387, 1.807], [3.832, 1.278, 1.807], [1.278, 5.11, 2.71], [1.278, 7.665, 2.71], [1.278, 2.555, 2.71], [3.832, 5.11, 2.71], [3.832, 7.665, 2.71], [3.832, 2.555, 2.71], [2.554, 2.554, 3.613], [2.552, 5.112, 3.613], [2.554, -0.002, 3.613], [0.002, 2.557, 3.606], [0.003, 5.115, 3.608], [-0.0, 0.001, 3.615], [0.015, 3.846, 4.495], [2.554, 1.271, 4.514], [5.113, 1.274, 4.512], [2.56, 3.842, 4.51], [2.548, 6.386, 4.524], [5.101, 6.384, 4.527], [3.866, 3.842, 5.395], [3.833, 1.279, 5.398], [1.272, 1.274, 5.412], [1.278, 3.835, 5.414], [3.815, 6.355, 5.438], [1.272, 6.368, 5.438], [3.87, 2.581, 6.257], [1.299, 2.53, 6.296], [3.76, 7.648, 6.319], [1.218, 0.001, 6.356], [1.32, 5.12, 6.358], [3.858, 5.084, 6.365], [2.475, 0.023, 7.13], [2.617, 2.671, 7.126], [0.031, 2.589, 7.201], [2.606, 4.809, 7.227], [4.979, 7.649, 7.303], [0.062, 5.137, 7.343], [0.224, 3.826, 8.08], [4.786, 1.345, 8.143], [4.97, 6.441, 8.214], [3.199, 1.475, 8.424], [2.479, 0.145, 8.567], [2.172, 3.526, 9.195], [4.583, 2.976, 9.727], [3.35, 6.164, 9.687], [0.715, 0.107, 9.833], [0.734, 5.156, 11.169], [3.265, 1.073, 11.295], [3.263, 4.089, 12.053], [0.751, 2.097, 12.059], [2.007, 6.911, 13.062], [4.562, 6.896, 13.078], [3.28, 2.202, 13.982], [0.694, 3.977, 13.924], [0.712, 1.173, 14.911], [3.264, 5.0, 14.908], [3.258, 0.139, 15.805], [0.713, 6.014, 15.807], [1.986, 3.091, 16.75], [4.538, 3.095, 16.751]]}}, {"contact_face": "(100)", "contact_strains_percent": [-3.7, -3.7], "area_angstrom2": 26.1, "formula": "B36N36Nb16Sn5", "electron_barrier_eV": 3.61, "hole_barrier_eV": 2.18, "interface_energy_J_per_m2": 3.48, "rough_electron_barriers_at_the_semiconductors_upper_and_lower_faces_from_the_field_in_its_middle_eV": [3.0, 4.21], "k_mesh": [6, 6, 1], "largest_force_eV_per_angstrom": 0.341, "relaxation_settled": true, "thickest_mixed_layer_angstrom": 0.0, "contact_atoms": 21, "contact_atoms_over_3.6_angstrom_from_the_semiconductors": 13, "structure_from_the_learned_potential": {"lattice_angstrom": [[5.11, 0.0, 0.0], [0.0, 5.11, 0.0], [1.373, -2.554, 31.023]], "species": ["Nb", "Nb", "Sn", "Nb", "Sn", "Nb", "Nb", "B", "B", "N", "N", "N", "N", "B", "B", "B", "B", "N", "N", "N", "N", "B", "B", "B", "B", "N", "N", "N", "N", "B", "B", "B", "B", "N", "N", "N", "N", "B", "B", "B", "B", "N", "N", "N", "N", "B", "B", "B", "B", "N", "N", "N", "N", "B", "B", "B", "B", "N", "N", "N", "N", "B", "B", "B", "B", "N", "N", "N", "N", "B", "B", "B", "B", "N", "N", "N", "N", "B", "B", "Nb", "Nb", "Nb", "Sn", "Nb", "Nb", "Nb", "Sn", "Nb", "Nb", "Sn", "Nb", "Nb", "Nb"], "cartesian_positions_angstrom": [[3.838, 3.827, -11.227], [3.836, 1.287, -11.219], [1.283, 2.558, -10.921], [1.278, 0.006, -9.44], [3.833, 5.103, -8.792], [0.012, 2.548, -8.095], [2.549, 2.55, -8.093], [0.349, -0.0, -7.085], [2.199, -0.0, -7.085], [0.017, 3.851, -6.316], [2.536, 3.851, -6.316], [2.536, 1.259, -6.315], [0.019, 1.259, -6.313], [3.833, 3.839, -5.446], [3.833, 1.269, -5.446], [1.278, 3.802, -5.403], [1.278, 1.308, -5.402], [3.832, 2.554, -4.529], [3.832, 5.109, -4.509], [1.277, 5.109, -4.499], [1.277, 2.555, -4.492], [2.562, 2.555, -3.611], [2.557, 0.0, -3.611], [5.104, 2.555, -3.611], [5.108, 0.0, -3.611], [2.555, 3.832, -2.71], [2.555, 1.278, -2.71], [5.11, 3.832, -2.71], [5.11, 1.278, -2.71], [3.832, 1.278, -1.807], [3.832, 3.832, -1.807], [1.278, 1.278, -1.807], [1.278, 3.832, -1.807], [3.832, 2.555, -0.903], [3.832, 5.11, -0.903], [1.278, 2.555, -0.903], [1.278, 5.11, -0.903], [0.0, 0.0, 0.0], [0.0, 2.555, 0.0], [2.555, 0.0, 0.0], [2.555, 2.555, 0.0], [0.0, 1.278, 0.903], [0.0, 3.832, 0.903], [2.555, 1.278, 0.903], [2.555, 3.832, 0.903], [1.278, 3.832, 1.807], [1.278, 1.278, 1.807], [3.832, 3.832, 1.807], [3.832, 1.278, 1.807], [1.278, 5.11, 2.71], [1.278, 2.555, 2.71], [3.832, 5.11, 2.71], [3.832, 2.555, 2.71], [2.555, 2.555, 3.601], [2.555, 0.0, 3.606], [0.001, 2.555, 3.608], [0.001, 0.0, 3.612], [2.555, 3.825, 4.505], [2.555, 1.284, 4.505], [0.001, 3.827, 4.517], [5.111, 1.283, 4.517], [3.826, 3.819, 5.404], [3.827, 1.291, 5.404], [1.287, 3.824, 5.407], [1.287, 1.287, 5.407], [3.817, -0.0, 6.283], [1.287, 5.11, 6.291], [3.829, 2.555, 6.329], [1.291, 2.555, 6.338], [5.098, 5.109, 7.146], [2.563, 5.109, 7.196], [2.554, 2.554, 7.256], [0.026, 2.556, 7.262], [5.081, 1.245, 8.08], [5.08, 3.866, 8.081], [2.604, 3.843, 8.17], [2.606, 1.264, 8.172], [3.904, 1.034, 8.966], [3.901, 4.074, 8.966], [1.22, 5.108, 9.298], [2.601, 2.55, 10.174], [3.881, 5.11, 11.159], [0.109, 2.554, 11.64], [1.44, 5.109, 11.972], [2.689, 2.557, 13.03], [0.126, 1.32, 14.465], [2.7, 0.004, 14.524], [0.124, 3.795, 14.463], [2.652, 2.559, 15.834], [0.105, 2.558, 17.156], [3.906, 0.003, 17.241], [1.412, 0.003, 17.247], [2.658, 2.56, 18.634]]}, "structure_relaxed_in_r2scan": {"lattice_angstrom": [[5.11, 0.0, 0.0], [0.0, 5.11, 0.0], [1.434, -2.557, 31.016]], "species": ["Nb", "Nb", "Sn", "Nb", "Sn", "Nb", "Nb", "B", "B", "N", "N", "N", "N", "B", "B", "B", "B", "N", "N", "N", "N", "B", "B", "B", "B", "N", "N", "N", "N", "B", "B", "B", "B", "N", "N", "N", "N", "B", "B", "B", "B", "N", "N", "N", "N", "B", "B", "B", "B", "N", "N", "N", "N", "B", "B", "B", "B", "N", "N", "N", "N", "B", "B", "B", "B", "N", "N", "N", "N", "B", "B", "B", "B", "N", "N", "N", "N", "B", "B", "Nb", "Nb", "Nb", "Sn", "Nb", "Nb", "Nb", "Sn", "Nb", "Nb", "Sn", "Nb", "Nb", "Nb"], "cartesian_positions_angstrom": [[3.832, 3.842, -11.253], [3.832, 1.26, -11.252], [1.276, 2.551, -10.956], [1.276, -0.004, -9.487], [3.831, 5.104, -8.804], [-0.025, 2.55, -8.076], [2.578, 2.549, -8.077], [0.328, -0.004, -7.079], [2.225, -0.004, -7.076], [0.021, 3.858, -6.32], [2.531, 3.856, -6.319], [2.533, 1.245, -6.317], [0.018, 1.243, -6.318], [3.831, 3.86, -5.448], [3.831, 1.282, -5.442], [1.275, 3.803, -5.399], [1.275, 1.31, -5.398], [3.832, 2.574, -4.538], [3.832, 5.125, -4.51], [1.276, 5.112, -4.497], [1.279, 2.557, -4.501], [2.561, 2.555, -3.613], [2.553, 0.0, -3.612], [5.106, 2.555, -3.615], [5.11, 0.0, -3.612], [2.555, 3.832, -2.71], [2.555, 1.278, -2.71], [5.11, 3.832, -2.71], [5.11, 1.278, -2.71], [3.832, 1.278, -1.807], [3.832, 3.832, -1.807], [1.278, 1.278, -1.807], [1.278, 3.832, -1.807], [3.832, 2.555, -0.903], [3.832, 5.11, -0.903], [1.278, 2.555, -0.903], [1.278, 5.11, -0.903], [0.0, 0.0, 0.0], [0.0, 2.555, 0.0], [2.555, 0.0, 0.0], [2.555, 2.555, 0.0], [0.0, 1.278, 0.903], [0.0, 3.832, 0.903], [2.555, 1.278, 0.903], [2.555, 3.832, 0.903], [1.278, 3.832, 1.807], [1.278, 1.278, 1.807], [3.832, 3.832, 1.807], [3.832, 1.278, 1.807], [1.278, 5.11, 2.71], [1.278, 2.555, 2.71], [3.832, 5.11, 2.71], [3.832, 2.555, 2.71], [2.553, 2.566, 3.6], [2.554, 0.002, 3.609], [0.0, 2.563, 3.607], [0.001, 0.007, 3.615], [2.551, 3.831, 4.515], [2.56, 1.294, 4.502], [0.003, 3.832, 4.522], [5.111, 1.294, 4.52], [3.826, 3.822, 5.408], [3.824, 1.297, 5.409], [1.284, 3.83, 5.418], [1.291, 1.292, 5.405], [3.823, 0.004, 6.277], [1.293, 5.12, 6.297], [3.83, 2.561, 6.337], [1.288, 2.557, 6.341], [5.093, 5.098, 7.137], [2.577, 5.102, 7.197], [2.548, 2.545, 7.263], [0.026, 2.544, 7.257], [5.081, 1.241, 8.073], [5.083, 3.845, 8.075], [2.613, 3.836, 8.178], [2.612, 1.256, 8.179], [3.914, 1.112, 8.968], [3.915, 3.978, 8.968], [1.21, 5.1, 9.254], [2.632, 2.547, 10.29], [3.892, 5.102, 11.16], [0.115, 2.547, 11.656], [1.48, 5.103, 11.944], [2.694, 2.548, 13.0], [0.181, 1.308, 14.42], [2.755, -0.007, 14.529], [0.181, 3.788, 14.42], [2.7, 2.548, 15.785], [0.152, 2.549, 17.107], [3.956, -0.006, 17.253], [1.472, -0.006, 17.233], [2.706, 2.549, 18.577]]}}], "notes_on_the_results": {"notes": ["the search could add or remove atoms at the chemical potentials given, as if from a reservoir, and the interface energy includes what that gained; had the two crystals been their only source, with pure elements left over, the same cells would give 3.57 J/m², or less if those elements reacted in turn"]}, "run_times": ["structure search with the learned potential PET-MAD, 2 runs (93 to 141 atoms): 545 to 916 s each on 16 vCPUs (AMD EPYC, Intel Xeon).", "r²SCAN relaxation in our DFT code, 2 runs (93 to 141 atoms): 108 to 219 s each on 16 vCPUs (AMD EPYC).", "r²SCAN single point in our DFT code (141 atoms): 238 s on 16 vCPUs (AMD EPYC).", "r²SCAN single point in our DFT code (93 atoms): 65 s on 16 vCPUs (AMD EPYC)."]}